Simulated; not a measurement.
{"material": "amorphous Si₄₅C₂₃H₂₁N₁₁ at 2.408 g/cm³", "nominal_atomic_percent": {"C": 23.0, "H": 21.0, "N": 11.0, "Si": 45.0}, "how_its_cells_were_made": "Learned potentials (NEPs) cooled 6 melts of about 119 atoms (starting temperature 3300 to 4000 K) at 8.7 to 120 K/ps, at the stated density. Of several coolings of each, the amorphous one of lowest energy was annealed by the learned potential PET-MAD. The amorphous ones were 6 from the NEP fitted to PBEsol. VASP, in r²SCAN+rVV10 without spin, then relaxed each glass's atoms at 0 K. Springs hindered gas molecules from forming while it was hot. The density is an input. So fast a quench leaves far more dangling bonds than a real film has, and the composition may really crystallise or unmix.", "cell": "Number 1 of 6. One cell's values scatter about the glass's.", "atoms_in_the_cell": {"C": 27, "H": 25, "N": 13, "Si": 53}, "structure": {"method": "A learned potential's quench, last relaxed in r²SCAN+rVV10 by our DFT code.", "cubic_cell_side_angstrom": 11.168, "positions_angstrom": {"C": [[9.82, 3.61, 7.41], [0.23, 9.36, 2.63], [0.17, 7.04, 0.85], [10.11, 8.88, 7.84], [8.87, 6.98, 10.11], [6.3, 9.01, 0.0], [1.88, 10.17, 8.19], [4.05, 9.45, 5.93], [10.01, 7.62, 4.82], [6.92, 8.63, 8.53], [8.31, 6.36, 7.14], [3.06, 5.55, 8.57], [1.06, 9.79, 5.5], [9.43, 10.23, 4.89], [5.62, 6.46, 10.63], [4.39, 4.71, 1.72], [7.69, 5.63, 4.2], [3.19, 7.33, 0.15], [11.09, 5.93, 7.82], [5.33, 6.58, 6.26], [0.99, 9.8, 10.79], [9.32, 9.86, 0.22], [8.56, 8.03, 2.06], [7.13, 8.4, 5.52], [2.45, 7.46, 6.79], [7.66, 5.06, 1.01], [10.35, 4.35, 10.41]], "H": [[2.63, 8.04, 4.0], [5.09, 2.79, 3.54], [4.78, 8.02, 2.12], [1.48, 1.15, 9.89], [1.13, 4.03, 6.36], [4.65, 0.94, 2.16], [1.95, 2.72, 4.99], [2.53, 3.27, 10.08], [9.29, 1.83, 5.04], [4.94, 7.99, 3.81], [11.1, 0.54, 1.36], [6.16, 6.82, 2.34], [3.19, 4.93, 5.95], [5.01, 1.2, 10.54], [7.8, 2.91, 4.82], [8.55, 1.21, 7.25], [7.28, 10.53, 2.21], [2.36, 6.82, 2.53], [3.5, 2.55, 0.27], [4.97, 0.75, 4.77], [3.28, 4.28, 4.09], [2.67, 0.01, 1.13], [6.51, 1.15, 0.99], [0.3, 2.15, 0.28], [6.86, 0.02, 5.49]], "N": [[11.01, 0.86, 6.73], [1.14, 7.68, 9.36], [10.34, 4.32, 1.83], [2.86, 0.93, 6.37], [0.31, 0.93, 3.91], [6.68, 4.05, 6.61], [8.8, 2.33, 0.66], [2.34, 2.28, 2.45], [9.9, 1.37, 9.46], [1.83, 4.73, 0.98], [2.82, 10.95, 3.7], [7.67, 4.4, 9.26], [4.21, 8.36, 8.95]], "Si": [[8.7, 3.69, 1.72], [9.67, 8.9, 3.47], [5.52, 9.5, 9.43], [0.74, 7.54, 2.56], [2.44, 8.58, 5.37], [0.49, 9.22, 8.95], [7.07, 7.59, 10.09], [10.54, 9.07, 5.95], [4.38, 0.45, 9.42], [9.65, 7.07, 8.25], [11.0, 10.29, 0.98], [10.24, 0.73, 5.1], [7.4, 1.57, 11.04], [1.49, 7.99, 10.98], [11.06, 4.32, 8.74], [8.81, 11.15, 9.98], [6.13, 5.13, 5.3], [6.36, 3.25, 9.71], [9.85, 1.75, 7.72], [1.39, 0.02, 6.76], [5.84, 4.82, 0.36], [4.67, 4.22, 3.57], [8.62, 5.17, 10.49], [10.2, 2.49, 10.8], [9.62, 7.89, 0.43], [3.99, 6.76, 9.72], [4.98, 7.84, 0.67], [1.19, 2.44, 3.76], [3.78, 11.16, 5.2], [8.38, 6.96, 5.32], [3.26, 8.96, 7.64], [5.31, 8.2, 5.23], [3.02, 5.95, 1.35], [8.39, 9.8, 8.09], [7.57, 6.41, 2.41], [3.19, 0.74, 2.32], [2.32, 3.75, 8.7], [2.95, 3.43, 1.32], [1.11, 10.55, 3.83], [3.66, 6.03, 6.83], [3.67, 1.99, 7.58], [5.96, 2.56, 7.42], [1.54, 6.62, 8.12], [7.81, 10.1, 5.81], [8.5, 3.92, 4.03], [10.77, 4.21, 3.5], [8.09, 4.54, 7.57], [11.0, 4.77, 6.36], [7.69, 9.53, 1.18], [0.05, 6.25, 4.42], [0.14, 5.1, 0.66], [2.16, 10.99, 9.87], [6.77, 7.45, 7.13]]}}, "density": {"method": "It's an input.", "g_per_cm3": 2.41}, "pressure": {"method": "The static pressure at that density, in r²SCAN+rVV10 by our DFT code.", "known_error": "It was within 1.5 GPa of VASP's in 19 films. It depends on the quench, and isn't a prediction of a deposited film's stress.", "gpa": -1.5}, "thermal_conductivity": {"method": "Calculated by the harmonic theory of Allen and Feldman, in r²SCAN+rVV10 without spin, by our plane-wave PAW DFT code. That relaxed the cell's atoms again at its volume, to 0.003 eV/Å, and found its force constants by perturbation theory, at 500 eV and the k-point (¼, ¼, ¼). They were interpolated to 4×4×4 wavevectors. The long-ranged forces of the Born charges are left out in this cell, where the filled and empty levels at that k-point, which may be a defect's, lie within 0.5 eV, and the levels there are smeared by 0.05 eV. A mode's diffusivity sums its couplings to the others by the heat flux, and we gave that sum's delta function a Gaussian's standard deviation of 1.6 meV, which is four spacings of the lower half of the modes. The modes have Bose–Einstein statistics, and the structure is frozen at every temperature. Anharmonicity, the long free paths of sound waves, any electrons' heat and a film's interfaces are left out.", "known_error": "It failed its check, and can read far too low. For 17 films of silicon nitride, silicon and carbon at room temperature, it gave a median 0.7 of the measured value, and 0.4 to 1.0 for eight in ten. It told them apart no better than one constant does. Hydrogenated silicon came out at a third of the measured value, and a bulk diamond-like carbon at under a tenth. Three carbon films read 0.8 to 1.5 at room temperature, and 0.4 to 0.9 at 100 K.", "cautions": ["Some of these results are doubtful; see the notes after them."], "at_300_k_w_per_m_k": 0.859, "along_x_y_and_z_at_300_k_w_per_m_k": [0.91, 0.753, 0.915], "by_temperature_w_per_m_k": {"100 K": 0.372, "150 K": 0.561, "200 K": 0.695, "250 K": 0.79, "300 K": 0.859, "400 K": 0.948, "500 K": 0.999, "600 K": 1.03}, "notes_on_the_results": {"cautions": ["In this cell, halving or doubling the Gaussian changes the value at 100 K by 14%."]}}, "run_times": ["r²SCAN+rVV10 relaxation, perturbation theory and Allen–Feldman sums in our DFT code (118 atoms): 662 s on 16 vCPUs (AMD EPYC)."]}